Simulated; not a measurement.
{"formula": "Ag2NiSnF8", "space_group": "P2/m", "property": "altermagnetism and spin splitting", "method": {"name": "r²SCAN+U (U = 2.4 eV on Ni)", "program": "dft", "known_error": "Its classing of a given order agreed with a second analysis for all 137 antiferromagnets in our tests, so it is as sure as the calculated order and structure."}, "notes": ["The values leave out spin–orbit coupling.", "The remaining notes are on the crystal's structure and ground state.", "In our tests on five chlorides and bromides, the gap in r²SCAN with a U was up to 1.5 eV too narrow. We have tested no fluoride, whose gap may be several eV too narrow.", "r²SCAN+U can choose the wrong magnetic order, or give one to a crystal that really has none."], "structure": {"cell": {"a": 5.054, "b": 6.361, "c": 5.578, "beta": 91.76}, "sites": [["Ag", "2i", 0, 0.23, 0], ["Ni", "1g", 0.5, 0, 0.5], ["Sn", "1h", 0.5, 0.5, 0.5], ["F", "2m", 0.2725, 0, 0.223], ["F", "2n", 0.264, 0.5, 0.2143], ["F", "4o", 0.2947, 0.263, 0.6372]], "relaxed_in": "r²SCAN+U (U = 2.4 eV on Ni)", "starting_structure": "a calculated one from the Alexandria database"}, "values": {"is_altermagnet": false, "largest_spin_moment_within_a_sphere_μB": 1.71}, "ground_state": {"method": "r²SCAN+U", "program": "dft", "energy_above_hull_meV_per_atom": 80, "magnetic_order": "antiferromagnetic"}, "notes_on_the_results": {"notes": ["In the calculated order, spins are parallel out to 5.05 Å, and opposed in all of the Ni–Ni pairs at 5.58 Å and in all at 6.36 Å. The real crystal's pattern can be another.", "It isn't an altermagnet, since a translation takes one spin's atoms to the other's, which makes the two spins' bands the same at every k-point. None of the orders that were searched is one."]}}